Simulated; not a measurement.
{"formula": "SrCu3Ga2", "space_group": "Cmcm", "property": "plasma frequency and Fermi velocity", "method": {"name": "r²SCAN", "program": "The DFT code and BoltzTraP2 26.3.1", "known_error": "In our tests on 28 metals, its plasma frequencies missed the measured ones by 13% in the median and were mostly too high, most of all in the magnets Fe and FeSn, at 1.7 and 2.6 times the measured."}, "notes": ["BoltzTraP2 interpolated the bands from 1134 irreducible k-points. The sums over the Fermi surface are at 300 K, without spin–orbit coupling. The plasma frequency is Drude's, unscreened. All electrons are taken to have one mean free path λ, which isn't calculated. Correlations that make electrons heavier are left out."], "values": {"plasma_frequency_eV": 3.84, "rms_fermi_velocity_1e5_m_per_s": 4.81, "resistivity_times_mean_free_path_1e-16_ohm_m2": 18.0, "lowest_plasma_frequency_eV": 3.46, "highest_plasma_frequency_eV": 4.38, "resistivity_times_mean_free_path_along_best_axis_1e-16_ohm_m2": 14.9, "resistivity_times_mean_free_path_along_worst_axis_1e-16_ohm_m2": 20.2}, "structure": {"cell": {"a": 10.036, "b": 8.065, "c": 5.205}, "sites": [["Sr", "4c", 0, 0.1802, 0.25], ["Cu", "4c", 0, 0.575, 0.25], ["Cu", "8g", 0.1931, 0.7708, 0.25], ["Ga", "8e", 0.2923, 0, 0]], "relaxed_in": "r²SCAN", "starting_structure": "a calculated one from the Alexandria database"}, "ground_state": {"method": "r²SCAN", "program": "dft", "energy_above_hull_meV_per_atom": 43, "magnetic_order": "none"}, "notes_on_the_results": {"notes": ["The plasma frequency is 4.38 eV along c, 3.61 along b and 3.46 along a, with a root mean square of 3.84. On their own k-mesh, these sums have 0.43 states per eV and atom at the Fermi level.", "The resistivity times λ is 14.9 × 10⁻¹⁶ Ω m² along c, 20.1 along b and 20.2 along a, with a harmonic mean of 18.0."]}, "run_times": {"this_property": ["r²SCAN single point with band energies, 8 runs (12 atoms, 200 k-points): from 11 s (bands at 75 k-points) to 26 s (bands at 567 k-points) on 16 vCPUs (AMD EPYC), summing to 2.7 min.", "BoltzTraP2, band interpolation and Boltzmann transport, 4 runs (12 atoms, 6 bands): from 4 s (75 irreducible k-points) to 9 s (1,134 irreducible k-points) on 4 vCPUs (Intel Xeon), summing to 23 s.", "Together these used 44 vCPU-minutes."]}}